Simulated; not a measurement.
{"formula": "La3Zn3Ge2SbO14", "space_group": "P321", "property": "electronic permittivity and Born charges", "method": {"name": "HSE06 perturbation theory, with the ions held, on the structure from r²SCAN", "program": "dft", "known_error": "In our tests of HSE06 on 19 crystals without moments, the electronic permittivity was typically 2% from the measured one, and at worst 35% too low."}, "notes": ["The indices and the reflectance, at normal incidence, hold well below the gap and above the vibrations, and the polarisability is by Clausius and Mossotti's relation. A single permittivity is a mean over directions, and the single index and the reflectance follow from the mean electronic permittivity. The principal indices are listed lowest first, and the birefringence is their spread.", "Tensors have x along a and y in the plane of a and b, and a Born tensor is that of the atom at its site's listed position, with a row for each direction of the field. An element's sites are numbered in the structure's order.", "The values leave out spin–orbit coupling.", "The remaining notes are on the crystal's structure and ground state.", "The gap in r²SCAN is typically 20 to 30% too narrow, by our tests."], "caution": "Some of these results are doubtful; see the notes after them.", "structure": {"cell": {"a": 8.328, "c": 5.238}, "sites": [["La", "3e", 0.4214, 0, 0], ["Zn", "3f", 0.7633, 0, 0.5], ["Ge", "2d", "1/3", "2/3", 0.5501], ["Sb", "1a", 0, 0, 0], ["O", "2d", "1/3", "2/3", 0.2169], ["O", "6g", 0.0837, 0.2238, 0.2192], ["O", "6g", 0.1516, 0.681, 0.6993]], "relaxed_in": "r²SCAN", "starting_structure": "a calculated one from the Materials Project"}, "values": {"electronic_permittivity": 3.52, "refractive_index": 1.88, "principal_refractive_indices": [1.872, 1.872, 1.885], "birefringence": 0.014, "reflectance_below_the_gap": 0.093, "electronic_polarisability_Å3_per_formula_unit": 34.3, "electronic_permittivity_tensor": [[3.5, 0, 0], [0, 3.5, 0], [0, 0, 3.55]], "born_charges_e": [{"site": "La", "mean": 4.04, "tensor": [[4.6, 0, 0], [0, 3.86, 0.34], [0, 0.06, 3.66]]}, {"site": "Zn", "mean": 2.23, "tensor": [[2.25, 0, 0], [0, 1.96, -0.14], [0, 0.03, 2.47]]}, {"site": "Ge", "mean": 3.06, "tensor": [[2.86, -0.18, 0], [0.18, 2.86, 0], [0, 0, 3.44]]}, {"site": "Sb", "mean": 4.46, "tensor": [[4.56, 0, 0], [0, 4.56, 0], [0, 0, 4.25]]}, {"site": "O1", "mean": -2.04, "tensor": [[-1.81, 0.1, 0], [-0.1, -1.81, 0], [0, 0, -2.51]]}, {"site": "O2", "mean": -2.14, "tensor": [[-1.97, 0.39, -0.47], [0.39, -2.34, -0.12], [-0.42, -0.11, -2.11]]}, {"site": "O3", "mean": -2.07, "tensor": [[-2.28, 0.09, 0.13], [-0.04, -1.97, 0.38], [0.07, 0.34, -1.98]]}]}, "ground_state": {"method": "r²SCAN", "program": "dft", "energy_above_hull_meV_per_atom": 3, "magnetic_order": "none"}, "notes_on_the_results": {"notes": ["The structure's stability wasn't tested in HSE06. In r²SCAN a vibration at Γ is imaginary, at 57i cm⁻¹."]}, "run_times": {"this_property": ["HSE06 single point (23 atoms, 9 k-points): 29 s on 16 vCPUs (Intel Xeon).", "HSE06 DFPT permittivity and Born charges with their ground state (23 atoms, 9 k-points, further k-points of its own for the field's response): 50 s on 16 vCPUs (AMD EPYC).", "Together these used 21 vCPU-minutes."]}}